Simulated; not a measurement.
{"formula": "CaCu2ZnGa", "space_group": "Imm2", "property": "Bader charges", "method": {"name": "r²SCAN, with Bader's analysis of the density", "program": "our DFT code", "known_error": "In our tests on over 100 crystals, our DFT code's and VASP's mean charges of an element differed by 0.01 e in the median, and by about 0.3 e at most, in perchlorates, where our DFT code's match a calculation with all the electrons."}, "notes": ["Sites are numbered by element in the order of the structure's list, and are given only where an element's atoms differ by 0.05 e or more.", "A Bader charge is not an oxidation state: in a salt it's usually smaller, and in an alloy it also counts how the atoms share the space.", "Our own script averages the atoms' charges, and gives any maximum of the density on a bond between two like atoms of a non-metal or metalloid to those atoms.", "Electrons between the atoms, as in an electride, count as an atom's unless the density has a maximum there."], "values": {"mean_charges_e": {"Ca": 1.42, "Cu": -0.45, "Zn": -0.16, "Ga": -0.36}, "charges_of_unlike_sites_e": {"Cu1": -0.54, "Cu2": -0.36}, "mean_basin_volumes_Å3": {"Ca": 14.0, "Cu": 17.9, "Zn": 17.4, "Ga": 20.3}}, "structure": {"cell": {"a": 4.171, "b": 4.237, "c": 9.898}, "sites": [["Ca", "2a", 0, 0, 0], ["Cu", "2a", 0, 0, 0.3804], ["Cu", "2b", 0, 0.5, 0.2519], ["Zn", "2b", 0, 0.5, 0.7554], ["Ga", "2a", 0, 0, 0.6216]], "relaxed_in": "r²SCAN", "starting_structure": "a calculated one from the Alexandria database"}, "ground_state": {"method": "r²SCAN", "program": "our DFT code", "energy_above_hull_meV_per_atom": 85, "magnetic_order": "none"}, "run_times": {"this_property": ["Our DFT code, r²SCAN single point with Bader charges (5 atoms, 1,125 k-points): 28 s on 4 vCPUs (AMD EPYC)."]}}